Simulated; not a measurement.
{"formula": "Cs3Au2F", "space_group": "Cmcm", "property": "band gap", "method": {"name": "HSE06, without phonons or spin–orbit coupling, but for the values that name the coupling", "program": "dft", "known_error": "In our tests on 150 semiconductors to which it gave 1 to 4 eV, HSE06 missed the measured gap by 0.3 eV on average, and was up to about 1 eV too narrow in ionic ones."}, "notes": ["HSE06's band edges were sought on its k-mesh, at points where the ground state's bands lie at or near their edges, and where its own levels pointed to a narrower gap. So a place that symmetry doesn't fix is usually taken from those bands, and is only rough.", "The change that spin–orbit coupling makes to the gap is from HSE06 made self-consistent with it.", "Coordinates of k are in the reciprocal axes of the conventional cell."], "values": {"band_gap_eV": 2.56, "gap_type": "direct", "valence_top_at": "near k = (0.49, 0, 0)", "conduction_bottom_at": "near k = (0.49, 0, 0)", "least_direct_gap_eV": 2.56, "band_gap_with_spin_orbit_eV": 2.53, "least_direct_gap_with_spin_orbit_eV": 2.53}, "structure": {"cell": {"a": 4.61, "b": 25.215, "c": 8.223}, "sites": [["Cs", "4c", 0, 0.2189, 0.25], ["Cs", "8f", 0, 0.4169, 0.0056], ["Au", "4c", 0, 0.0023, 0.25], ["Au", "4c", 0, 0.8336, 0.25], ["F", "4c", 0, 0.6561, 0.25]], "relaxed_in": "r²SCAN", "starting_structure": "a calculated one from the Alexandria database"}, "ground_state": {"method": "r²SCAN", "program": "dft", "energy_above_hull_meV_per_atom": 50, "band_gap_eV": 2.51, "band_gap_with_spin_orbit_eV": 2.45, "magnetic_order": "none"}, "notes_on_the_results": {"notes": ["The valence bands are as high at the zone-boundary point k = (0.5, 0.5, 0), to within 0.01 eV."]}, "run_times": {"this_property": ["HSE06 single point with band energies (12 atoms, 36 k-points, bands at 5 k-points): 23 s on 32 vCPUs (Intel Xeon).", "HSE06 single point with band energies (12 atoms, 10 k-points, bands at 2 k-points): 17 s on 16 vCPUs (Intel Xeon).", "HSE06+SOC single point with band energies (12 atoms, 10 k-points, bands at 2 k-points): 95 s on 32 vCPUs (Intel Xeon).", "Together these used 67 vCPU-minutes."]}}